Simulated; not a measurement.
{"material": "amorphous Fe₈₀B₁₅Cr₅", "nominal_atomic_percent": {"B": 15.0, "Cr": 5.0, "Fe": 80.0}, "how_its_cells_were_made": "The learned potential PET-OMat-S 1.0 cooled 4 melts of about 100 atoms (starting temperature 2500 to 2700 K) at 69 to 74 K/ps, with its pressure corrected to DFT's, to 45% of their starting temperature, and then to 300 K in a few ps. VASP, in r²SCAN at one k-point, with collinear spin from a ferromagnetic start, then relaxed each glass's atoms and volume at 0 K. So fast a quench leaves more disorder than a real glass has, and the composition may really crystallise or unmix.", "cell": "Number 1 of 4. One cell's values scatter about the glass's.", "atoms_in_the_cell": {"B": 16, "Cr": 5, "Fe": 83}, "structure": {"method": "A learned potential's quench, relaxed in r²SCAN by VASP.", "cubic_cell_side_angstrom": 10.458, "positions_angstrom": {"B": [[7.13, 9.6, 5.69], [9.57, 7.16, 1.43], [6.7, 8.96, 7.3], [2.16, 5.77, 2.34], [7.37, 1.04, 9.29], [1.65, 0.83, 6.13], [4.18, 9.53, 4.09], [1.1, 9.61, 1.23], [6.05, 3.19, 1.57], [3.05, 4.37, 8.87], [2.23, 1.43, 9.61], [5.48, 6.48, 0.14], [3.3, 1.35, 5.82], [5.87, 2.9, 4.78], [0.76, 2.26, 2.59], [9.7, 3.56, 0.06]], "Cr": [[8.45, 5.3, 4.63], [10.11, 7.86, 8.6], [8.98, 4.94, 8.96], [9.01, 9.11, 6.64], [2.37, 1.17, 3.84]], "Fe": [[2.23, 0.88, 1.36], [7.58, 3.26, 0.21], [6.54, 5.43, 9.2], [3.88, 0.19, 10.17], [4.03, 6.24, 9.07], [7.06, 1.03, 4.82], [0.99, 3.58, 9.27], [0.76, 4.09, 1.37], [3.82, 8.17, 0.33], [1.92, 7.59, 9.2], [5.55, 0.17, 8.47], [6.22, 9.15, 3.7], [9.06, 2.44, 8.67], [10.05, 3.75, 6.78], [4.89, 4.17, 10.37], [4.02, 2.39, 8.88], [6.0, 7.81, 1.6], [1.44, 7.51, 6.57], [4.46, 10.19, 2.1], [9.73, 1.18, 6.34], [5.9, 6.42, 3.59], [8.5, 0.73, 0.46], [3.46, 5.66, 4.1], [1.26, 5.53, 8.06], [1.01, 2.54, 5.16], [4.21, 2.18, 2.08], [1.12, 5.17, 5.29], [9.7, 6.24, 6.77], [4.13, 5.85, 1.65], [0.45, 9.91, 4.85], [9.3, 1.63, 4.06], [8.19, 9.17, 1.74], [0.04, 6.1, 10.37], [1.57, 9.9, 9.68], [3.69, 3.37, 5.06], [9.99, 8.86, 0.25], [10.27, 0.34, 2.33], [2.22, 9.48, 2.91], [10.09, 3.87, 3.72], [2.78, 3.04, 0.4], [3.27, 5.77, 6.6], [5.66, 4.97, 5.46], [9.9, 7.46, 4.85], [6.23, 9.89, 0.49], [5.14, 9.92, 6.06], [7.41, 3.37, 3.33], [1.8, 7.49, 4.18], [4.88, 4.32, 7.62], [7.87, 7.07, 0.14], [8.9, 5.05, 1.55], [7.67, 2.98, 5.99], [5.72, 1.72, 0.11], [4.78, 1.11, 4.21], [2.33, 5.43, 0.11], [6.56, 5.27, 1.52], [7.5, 5.09, 7.0], [3.93, 7.85, 2.89], [4.44, 7.63, 5.24], [0.34, 1.69, 0.17], [9.67, 0.12, 8.77], [1.66, 7.55, 1.37], [5.07, 4.08, 3.14], [7.5, 0.68, 7.23], [5.16, 2.02, 6.59], [6.9, 1.16, 2.34], [9.22, 2.58, 1.87], [7.81, 9.33, 9.19], [1.01, 9.67, 7.32], [10.37, 8.51, 2.77], [8.6, 9.62, 4.17], [3.7, 8.58, 7.82], [3.15, 0.55, 7.72], [5.78, 8.09, 9.27], [0.92, 1.58, 8.01], [8.14, 7.16, 3.01], [2.43, 3.28, 7.09], [2.74, 9.57, 5.54], [5.55, 6.81, 7.2], [7.82, 7.22, 8.02], [6.63, 2.87, 8.43], [7.26, 7.48, 5.52], [0.21, 6.04, 2.92], [2.3, 3.73, 3.08]]}}, "density": {"method": "The volume that VASP's r²SCAN gave after the learned potential's quench.", "known_error": "Against 31 measured amorphous metals it was 3% high on average, and its root-mean-square error in a change was 9%.", "g_per_cm3": 7.36}}